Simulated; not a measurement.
{"guest": "Cl", "face": "δ-Ni₂Si(100)", "about": "Cl on the face and between the atoms under it. That bears on whether it gathers at the face of a growing film of Ni2Si, or is buried in it. The face was cut from the crystal with a = 5.02, b = 3.71, c = 7.04 Å, with Ni outermost.", "coverage": "1 Cl atom in the cell, or 1.9 on each nm²", "method": "Plane-wave PAW DFT in VASP 6.6.1, with its usual datasets at 450 eV. rev-vdW-DF2 made the structures, from the proposals of the learned potential PET-MAD. RPBE, BEEF-vdW and r²SCAN+rVV10 are single points on those, with all lengths scaled to each one's own lattice. The face is an ideal one, in a small cell with no other defect, and energies are electronic unless they say otherwise. The slab is Ni40Si20, 11.9 Å thick with its lowest 24 atoms held, in a cell of 0.52 nm² by 25.6 Å. Its k-mesh is 3×3 for structures and 4×5 shifted for energies, which are extrapolated from a Gaussian smearing of 0.2 eV, and have a dipole correction. The slab's runs have no spin, and each state was tested for a magnet from one start in rev-vdW-DF2. As the clean slab relaxed, an atom moved by 0.44 Å from the ideal cut. Against rev-vdW-DF2's, lengths are +1.2% in RPBE, +0.7% in BEEF-vdW, -0.9% in r²SCAN+rVV10. A depth is measured from the surface that a ball of radius 4 Å traces as it rolls over the film's nuclei. An atom is on the face where that is negative, shallow down to 2.15 Å, and deep from there to 4.3 Å.", "search": "PET-MAD relaxed 224 starts of the atom, on the face and under it, and found 10 minima that leave the other atoms on their sites. DFT relaxed the lowest few of each zone, and also started in up to three shallow holes where PET-MAD has no minimum. A zone's state is the lowest that ended there. Any structure in which whole planes of the film had slid was set aside, even if lower, since these values are for the unfaulted film. PET-MAD then tried 96 bands between near minima, and 48 pushes of the atom. A top is the highest saddle that DFT converged on the lowest route that was found between two states, and was followed down on both sides. A route may begin at any site on the face whose depth is less than −0.8 Å, since moves along the face are taken to be easier. A lower state or route may exist, and a hop this near the face needn't have the bulk's barrier. Last, as a test, each buried state with a film atom over 0.6 Å off its clean site was shaken at random, by about 0.08 Å an atom, and relaxed again. One such shake can miss an unstable state.", "known_errors": ["Our check against measurements, mostly quoted ones, had only lone atoms in pure metals, with no halogen and only two on a lattice site. It added the interstitials' zero-point energies. For the deepest H's energy against the enthalpy of solution in the bulk, in 14 cases (H), rev-vdW-DF2 was off by a mean 0.11 eV (24% of their mean size), and by 21% in the changes between them, which met our mark. The first figure is 42% in RPBE, 52% in BEEF-vdW and 23% in r²SCAN+rVV10. For the face's state against the deepest, beside the enthalpy of segregation, in 15 cases (C, S, Si and H), rev-vdW-DF2 was off by a mean 0.29 eV (23% of their mean size), and by 56% in the changes between them, which missed our mark. The first figure is 25% in RPBE, 25% in BEEF-vdW and 30% in r²SCAN+rVV10. Those on a lattice site were off by 0.70 eV (50%) and 0.75 eV (79%), against measurements that we had marked beforehand as weak.", "For the barriers against measured ones, most of which are of diffusion in the bulk and were set beside the inner hop's, in 15 cases (C, H, N and O), rev-vdW-DF2 was off by a mean 0.24 eV (18% of their mean size), and by 34% in the changes between them, which missed our mark. The first figure is 17% in RPBE, 19% in BEEF-vdW and 19% in r²SCAN+rVV10.", "In random samples, the differences between a case's states and tops moved by a mean 0.01 eV (1% of their mean size) and at most 0.10 eV, in 174 cases, with two more k-points each way in rev-vdW-DF2. Lone atoms' formation energies then moved by a mean 0.01 eV (1% of their mean size) and at most 0.14 eV, in 171 cases. The Bader charges' grid wasn't tested.", "Our DFT code, a second code with its own datasets, differed on the energies between states and tops by a mean 0.02 eV (1% of their mean size) and at most 0.14 eV, in 122 cases, and in r²SCAN+rVV10 by a mean 0.02 eV (1% of their mean size) and at most 0.15 eV, in 122 cases. It didn't repeat the formation energies.", "On lattice sites, a larger slab moved those differences in rev-vdW-DF2 by a mean 0.11 eV (13% of their mean size) and at most 0.53 eV, in 18 cases, and the formation energies by a mean 0.09 eV (5% of their mean size) and at most 0.59 eV, in 20 cases.", "Between the atoms, a larger slab moved those differences in rev-vdW-DF2 by a mean 0.08 eV (4% of their mean size) and at most 0.37 eV, in 9 cases, and the formation energies by a mean 0.05 eV (4% of their mean size) and at most 0.20 eV, in 9 cases.", "With three times the starts, on the same potential, 1 of 119 states and 1 of 15 tops were new or over 0.05 eV lower."], "states": {"on the face": {"formation_energy_eV": {"from": "HCl less ½ H2, in the gas", "rev-vdW-DF2": -1.28, "RPBE": -0.82, "BEEF-vdW": -1.11, "r²SCAN+rVV10": -1.38, "range": "0.56 eV, 49% of their mean size", "signs": "agree"}, "in_rev-vdW-DF2": {"depth_Å": -1.93, "height_over_the_clean_face's_outermost_atoms_Å": 1.66, "nearest_neighbours_Å": {"Ni": [2.29, 2.29]}, "bader_charge_e": -0.47, "largest_move_of_a_film_atom_Å": 0.44, "strain_energy_of_the_film_without_its_guests_on_the_structures_mesh_eV": 0.34, "wavenumbers_cm-1": "91 160 221", "it_and_its_neighbours_Å": "Cl 0.00 0.00 1.66; Ni 0.86 -1.42 0.08; Ni -0.69 1.51 0.07"}}, "shallow": "No minimum was found that leaves the other atoms on their sites. DFT's starts there ended 2 on the face, 2 with one of the film's atoms moved by over 1.5 Å and 1 with whole planes of the film slid sideways. The lowest structure at that depth, with one of the film's atoms moved by over 1.5 Å, lies +5.10 eV from the state on the face, in rev-vdW-DF2 on the structures' mesh.", "deep": {"formation_energy_eV": {"from": "HCl less ½ H2, in the gas", "rev-vdW-DF2": 6.1, "RPBE": 6.54, "BEEF-vdW": 6.41, "r²SCAN+rVV10": 6.83, "range": "0.73 eV, 11% of their mean size", "signs": "agree"}, "energy_over_that_on_the_face_eV": {"rev-vdW-DF2": 7.38, "RPBE": 7.36, "BEEF-vdW": 7.52, "r²SCAN+rVV10": 8.22, "range": "0.86 eV, 11% of their mean size", "signs": "agree"}, "in_rev-vdW-DF2": {"depth_Å": 4.05, "height_over_the_clean_face's_outermost_atoms_Å": -4.58, "nearest_neighbours_Å": {"Ni": [2.09, 2.22, 2.47, 2.49], "Si": [2.17]}, "bader_charge_e": -0.73, "largest_move_of_a_film_atom_Å": 0.97, "strain_energy_of_the_film_without_its_guests_on_the_structures_mesh_eV": 4.99, "wavenumbers_cm-1": "156 271 327", "it_and_its_neighbours_Å": "Cl 0.00 0.00 -4.58; Ni -1.32 -1.13 -5.73; Si 1.80 0.31 -5.75; Ni -0.62 1.97 -3.78; Ni 1.15 0.53 -2.46; Ni 1.55 -1.93 -4.27"}}}, "barriers": {"rates": "By transition-state theory for one atom, at kT/h over the highest in free energy of the top and the two states, with no tunnelling or count of equivalent paths. Only that atom vibrates, harmonically and as in rev-vdW-DF2, with modes under 50 cm⁻¹ raised to that. At a top it has the two modes across its own motion.", "°C": [200, 300, 400], "from the face to the deep state": {"route": "PET-MAD's route has 4 saddles, of which DFT tried the highest 2. DFT tried the tops of 2 routes.", "inward": {"barrier_eV": {"rev-vdW-DF2": 7.39, "RPBE": 7.37, "BEEF-vdW": 7.52, "r²SCAN+rVV10": 8.22, "range": "0.85 eV, 11% of their mean size"}, "rev-vdW-DF2_zero_point_change_to_the_top_eV": 0.0, "rev-vdW-DF2_prefactor_at_300_°C_per_s": "1.8e+12", "log10_rate_constant_per_s": {"rev-vdW-DF2": [-66.5, -52.7, -43.1], "RPBE": [-66.3, -52.6, -42.9], "BEEF-vdW": [-67.9, -53.9, -44.1], "r²SCAN+rVV10": [-75.2, -60.0, -49.2], "range": [8.9, 7.4, 6.3]}}, "outward": {"no_single_barrier_or_rate": "On PET-MAD the route passes a minimum 2.8 eV under this state, at a depth of 2.3 Å, from which it has to climb 1.0 eV. If it is that deep, it would hold the atom, and the top's height wouldn't give the time that this way takes.", "top_over_this_state_eV": {"rev-vdW-DF2": 0.01, "RPBE": 0.01, "BEEF-vdW": 0.0, "r²SCAN+rVV10": 0.0, "range": "0.01 eV, of values near zero"}}, "top_in_rev-vdW-DF2": {"depth_Å": 3.91, "height_over_the_clean_face's_outermost_atoms_Å": -4.37, "nearest_neighbours_Å": {"Ni": [2.12, 2.21, 2.37, 2.47], "Si": [2.15, 2.54]}, "bader_charge_e": -0.79, "largest_move_of_a_film_atom_Å": 1.03, "strain_energy_of_the_film_without_its_guests_on_the_structures_mesh_eV": 4.58, "wavenumbers_cm-1": "183 293", "it_and_its_neighbours_Å": "Cl 0.00 0.00 -4.37; Ni -1.22 -1.01 -5.78; Si 1.55 0.34 -5.81; Ni -0.39 2.13 -3.91; Ni 1.36 0.52 -2.49; Ni 1.72 -1.76 -4.20; Si -0.87 -0.64 -2.06"}, "minima_on_its_two_sides_in_rev-vdW-DF2": {"outer": {"is": "with one of the film's atoms moved by over 1.5 Å", "depth_Å": 2.14, "eV_against_the_top_on_the_structures_mesh": -2.69}, "inner": {"is": "deep", "depth_Å": 4.05, "eV_against_the_top_on_the_structures_mesh": -0.03}}}}, "doubts": ["Some of these results are doubtful; see the notes after them."], "notes_on_the_results": {"doubts": ["The clean slab may be a magnet, as its test with spin gave no usable energy.", "The deep state has a whole plane of the film shifted sideways by 0.4 Å, so its energy may depend on the slab's size.", "The deep state isn't the lowest that was found. A structure with one of the film's atoms moved by over 1.5 Å lies 2.62 eV lower, in rev-vdW-DF2 on the structures' mesh, and such structures weren't sought for themselves.", "The top before the deep state has a whole plane of the film shifted sideways by 0.4 Å, so its energy may depend on the slab's size."]}, "run_times": ["rev-vdW-DF2 single points on a crystal at several volumes in VASP (12 atoms): 1,033 s on 16 vCPUs (AMD EPYC).", "RPBE single points on a crystal at several volumes in VASP (12 atoms): 621 s on 16 vCPUs (AMD EPYC).", "BEEF-vdW single points on a crystal at several volumes in VASP (12 atoms): 1,097 s on 16 vCPUs (AMD EPYC).", "r²SCAN+rVV10 single points on a crystal at several volumes in VASP (12 atoms): 1,146 s on 16 vCPUs (AMD EPYC).", "a search with the learned potential PET-MAD, 5 runs (60 to 61 atoms): 20 to 5,389 s each on 16 vCPUs (AMD EPYC, Intel Xeon).", "rev-vdW-DF2 relaxation of a slab in VASP, with the learned potential PET-MAD choosing the steps, 15 runs (60 to 61 atoms): 374 to 8,635 s each on 16 vCPUs (AMD EPYC, Intel Xeon).", "rev-vdW-DF2 single point on a slab in VASP, with Bader's charges by critic2, 4 runs (60 to 61 atoms): 460 to 680 s each on 16 vCPUs (AMD EPYC, Intel Xeon).", "RPBE, BEEF-vdW and r²SCAN+rVV10 single points on a slab in VASP, 4 runs (60 to 61 atoms): 2,582 to 3,356 s each on 16 vCPUs (AMD EPYC, Intel Xeon).", "rev-vdW-DF2 test for spin in VASP (60 atoms): 5,848 s on 16 vCPUs (AMD EPYC).", "rev-vdW-DF2 test for spin, force constants of a guest, and single point without it in VASP, 3 runs (61 atoms): 2,360 to 6,053 s each on 16 vCPUs (AMD EPYC).", "rev-vdW-DF2 search for a saddle in VASP, with the learned potential PET-MAD choosing the steps, 3 runs (61 atoms): 1,226 to 1,751 s each on 16 vCPUs (AMD EPYC).", "rev-vdW-DF2 band between two minima in VASP, with the learned potential PET-MAD choosing the steps (61 atoms): 2,718 s on 32 vCPUs (AMD EPYC).", "rev-vdW-DF2 relaxations from a saddle's two sides in VASP, with the learned potential PET-MAD choosing the steps (61 atoms): 4,732 s on 16 vCPUs (AMD EPYC).", "rev-vdW-DF2 relaxation of a molecule, and its single points in four functionals, in VASP, 2 runs (2 atoms): 132 to 182 s each on 16 vCPUs (AMD EPYC)."]}